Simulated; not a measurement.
{"formula": "BaCo2F6", "space_group": "P-31m", "property": "magnetic ground state among collinear orders", "method": {"name": "r²SCAN+U (U = 2.3 eV on Co)", "program": "dft", "known_error": "On oxides and halides with a U in our tests, it told rightly whether a magnet has a net moment or is an antiferromagnet in 158 of 184, missed measured ordered moments by 0.3 μB on average, and gave an order to 10 of 11 that really have none. Its competing phases and elements may have used one too. Put on one zero, their energies agreed within 0.13 meV per atom in nine of ten, but about one magnetic run in fifty ended in another state."}, "notes": ["The moments are spins alone, and a site's is that within a sphere whose radius is about 0.4 of its atom's shortest bond.", "In our tests on five chlorides and bromides, the gap in r²SCAN with a U was up to 1.5 eV too narrow. We have tested no fluoride, whose gap may be several eV too narrow."], "caution": "Some of these results are doubtful; see the notes after them.", "values": {"magnetic_order": "ferromagnetic", "kind_of_order_is_decided_in_this_method": false, "net_moment_μB_per_formula_unit": 6.0, "magnetisation_T": 0.49, "site_moments_μB": {"Co": 2.65, "F": 0.05}, "list_of_orders": [{"order": "spins opposed in none of the Co–Co pairs at 3.13 Å and all at 5.56 Å", "energy_meV_per_magnetic_atom": 0.0}, {"order": "parallel spins", "energy_meV_per_magnetic_atom": 0}, {"order": "spins opposed in 1/3 of the Co–Co pairs at 3.13 Å and none at 5.56 Å", "energy_meV_per_magnetic_atom": 0.9}, {"order": "spins opposed in 1/3 of the Co–Co pairs at 3.13 Å and all at 5.56 Å", "energy_meV_per_magnetic_atom": 1.0}, {"order": "spins opposed in all of the Co–Co pairs at 3.13 Å and none at 5.56 Å", "energy_meV_per_magnetic_atom": 3.0}]}, "structure": {"cell": {"a": 5.423, "c": 5.557}, "sites": [["Ba", "1a", 0, 0, 0], ["Co", "2d", "1/3", "2/3", 0.5], ["F", "6k", 0.368, 0, 0.3002]], "relaxed_in": "r²SCAN+U (U = 2.3 eV on Co)", "starting_structure": "a calculated one from the Alexandria database"}, "ground_state": {"method": "r²SCAN+U", "program": "dft", "energy_above_hull_meV_per_atom": 34}, "notes_on_the_results": {"notes": ["By their coarse meshes of k-points, the list's energies can be several meV off.", "The magnetic order is undecided, since the lowest states are too close to rank with confidence. One of them has opposed spins and no net moment, and the values are for another.", "This is the lowest state found from ten collinear starts. The list's distances and energies, per Co, are from rougher runs with fewer k-points, on the structure relaxed from parallel spins. With the full k-points, and relaxed only where that promised a gain, the best other state lies within 0.1 meV per Co of it. The list leaves out further states, from +1.9 up.", "The electrons with a U may settle in several states, and this is the lowest that a search found in this cell."]}}